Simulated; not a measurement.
{"formula": "Ba3Ga2Al3", "space_group": "P6_3/mmc", "property": "relaxed structure and formation energy", "method": {"name": "r²SCAN", "program": "dft", "known_error": "On alloys and other crystals with few anions or none in our tests, it missed measured formation enthalpies by 0.05 eV per atom and volumes by 1.5% on average."}, "notes": ["A learned potential took the relaxation's first steps, and DFT finished it. No distortion of lower symmetry was looked for, except any that an order of spins or orbitals brings, so the crystal may be unstable against one.", "The hull is built from a list of measured and predicted phases of these elements, in the same method. Most of those were relaxed by a learned potential and then loosely by DFT, which in a few left the potential's cell as it was.", "The states at the Fermi level are averaged over about 0.1 eV.", "A label such as Ba1 counts that element's sites, in the structure's order.", "The formation energy is relative to bcc Ba, α-Ga and fcc Al.", "Our list of phases has no other structure of this formula, so none was compared."], "structure": {"cell": {"a": 5.917, "c": 14.867}, "sites": [["Ba", "2a", 0, 0, 0], ["Ba", "4f", "1/3", "2/3", 0.1228], ["Ga", "4f", "1/3", "2/3", 0.6133], ["Al", "6h", 0.8388, 0.6776, 0.25]], "relaxed_in": "r²SCAN", "before_relaxation": {"source": "a calculated one from the Materials Project", "space_group": "P6_3/mmc", "cell": {"a": 5.956, "c": 14.807}, "sites": [["Ba", "2a", 0, 0, 0], ["Ba", "4f", "1/3", "2/3", 0.123], ["Ga", "4f", "1/3", "2/3", 0.6149], ["Al", "6h", 0.8405, 0.681, 0.25]]}}, "values": {"formation_energy_eV_per_atom": -0.426, "energy_above_hull_meV_per_atom": 0, "cohesive_energy_eV_per_atom": 3.25, "band_gap_eV": 0.0, "states_at_fermi_level_per_eV_per_atom": 0.43, "unenhanced_sommerfeld_coefficient_mJ_per_K2_per_mol_of_atoms": 1.02, "density_g_per_cm3": 4.66, "volume_Å3_per_atom": 28.17, "magnetic_order": "none", "dimensions_of_bonding": 3, "is_polar": false, "nearest_neighbours_Å": {"Ga–Al": 2.69, "Ba–Ga": 3.42}, "neighbours": {"Ba1": "6 Ga at 3.81 Å, 6 Ba at 3.87 Å and 6 Al at 4.07 Å", "Ba2": "4 Ga (3 at 3.42 and 1 at 3.51 Å), 6 Al at 3.51 Å and 4 Ba (1 at 3.78 and 3 at 3.87 Å)", "Ga": "3 Al at 2.69 Å and 7 Ba (3 at 3.42, 1 at 3.51 and 3 at 3.81 Å)", "Al": "2 Ga at 2.69 Å, 4 Al (2 at 2.86 and 2 at 3.06 Å) and 6 Ba (4 at 3.51 and 2 at 4.07 Å) [distorted icosahedron]"}, "lowest_mixture_of_other_formulas": [{"formula": "BaGaAl", "space_group": "P4/nmm", "share_of_atoms": 0.577, "formation_energy_eV_per_atom": -0.458, "structure_is_from": "Alexandria"}, {"formula": "Ba4Ga2Al3", "space_group": "P6_3/mmc", "share_of_atoms": 0.26, "formation_energy_eV_per_atom": -0.398, "structure_is_from": "our own calculations"}, {"formula": "Ba7Al10", "space_group": "R-3m", "share_of_atoms": 0.164, "formation_energy_eV_per_atom": -0.299, "structure_is_from": "the Materials Project"}], "energy_above_that_mixture_meV_per_atom": -10}, "notes_on_the_results": {"notes": ["The relaxed crystal is itself among the listed phases, one from the Materials Project, and the Materials Project or the COD lists a sample in its space group.", "No moments survive from a start with parallel spins."]}, "run_times": {"relaxation_and_ground_state": ["r²SCAN single point, 3 runs (16 atoms): from 6 s (108 k-points, light settings) to 24 s (32 k-points, spin-polarised) on 4 vCPUs (AMD EPYC), summing to 53 s.", "r²SCAN single point (16 atoms, 324 k-points): 7 s on 16 vCPUs (AMD EPYC).", "r²SCAN relaxation (16 atoms, 147 k-points, 4 steps): 31 s on 16 vCPUs (AMD EPYC).", "r²SCAN single point with band energies (16 atoms, 147 k-points, bands at 72 k-points): 20 s on 16 vCPUs (AMD EPYC).", "Together these used 19 vCPU-minutes."]}}